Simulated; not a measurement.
{"formula": "Y3Sc2Rh3", "space_group": "Cmcm", "property": "optical response and colour of a metal", "method": {"name": "r²SCAN", "program": "dft", "known_error": "In our tests on 21 metals, its reflectance near 633 nm missed the measured one by 4 percentage points in the median, but by 19 to 28 in copper, TiN and AuAl₂, and in an earlier test by 38 in VN."}, "notes": ["The spectrum is that of independent particles, without local fields or spin–orbit coupling. The free electrons' damping isn't calculated, but taken as 0.1 eV. The transitions between bands are smeared by 0.1 eV, and their lifetimes, which would smooth peaks and dips, are left out.", "A reflectance is a flat surface's at normal incidence, and the colour is that of its mirror reflection in daylight. They and ε are means over polarisations. The film is free-standing and has that mean ε, and the sunlight is AM1.5G. The sphere is far smaller than the wavelength, and a value for a range is a mean over photon energy. The dip is the lowest clear local minimum from 390 to 750 nm, and its place is only rough.", "The lowest plasmon is taken as the first energy at which ε₁ rises through zero with an ε₂ under 2, or under 5 if that zero is sharp. The strongest peak of energy loss can lie far higher. Over 8 eV ε₁ often grazes zero, so the plasmon can be many eV wide, and another zero could have counted. Its energy hasn't been tested against measurement."], "structure": {"cell": {"a": 4.04, "b": 12.151, "c": 14.422}, "sites": [["Y", "4c", 0, 0.1679, 0.25], ["Y", "8f", 0, 0.4494, 0.121], ["Sc", "8f", 0, 0.2676, 0.5799], ["Rh", "4c", 0, 0.841, 0.25], ["Rh", "8f", 0, 0.1024, 0.0447]], "relaxed_in": "r²SCAN", "starting_structure": "a calculated one from the Alexandria database"}, "values": {"unscreened_plasma_energy_of_free_electrons_eV": 2.13, "least_unscreened_plasma_energy_over_polarisations_eV": 1.65, "polarisation_of_plasmon_and_onset": "along a", "lowest_plasmon_eV": 11.18, "interband_onset_eV": null, "reflectance_percent": {"450 nm": 49, "550 nm": 48, "633 nm": 50, "650 nm": 52}, "permittivity_at_633_nm": {"ε1": -0.18, "ε2": 16}, "dip_in_reflectance": {"wavelength_nm": 490, "reflectance_percent": 46}, "interband_ε2": {"0.5 eV": 59, "0.75 eV": 48, "1 eV": 38, "1.25 eV": 32, "1.5 eV": 26, "2 eV": 15, "3 eV": 17, "5 eV": 6.6}, "plasmonic_quality_−ε1/ε2_at_633_nm": 0.01, "colour_CIELAB": {"L*": 75, "a*": 3, "b*": 0, "C*": 3}, "sunlight_absorbed_by_an_opaque_piece_percent": 44, "daylight_through_a_10_nm_film_percent": 28, "width_of_hyperbolic_range_eV": 0.0, "absorption_of_a_small_sphere_in_water_um2_per_um3": {"400 to 700 nm": 15, "700 to 1350 nm": 5.1}, "mean_interband_ε2_from_800_to_2500_nm": 39}, "ground_state": {"method": "r²SCAN", "program": "dft", "energy_above_hull_meV_per_atom": 29, "magnetic_order": "none"}, "notes_on_the_results": {"notes": ["The free electrons' plasma energy is 2.13 eV (2.4 along a, 1.7 along b and 2.3 along c). The plasmon is given for light polarised along a, where the crystal conducts best. That polarisation's ε₁ first rises through zero at 0.36 eV, but with an ε₂ of 92 that is too damped to count as a plasmon. The lowest zero that is sharp, or has little loss, is the plasmon at 11.18 eV.", "For light polarised along a, the ε₂ of the transitions between bands is already over 1 at 0.3 eV, the lowest energy that is looked at, so no onset is given. A clear window, in which it stays under 1 just above the plasmon, is looked for only where the plasmon lies under 5 eV.", "At 633 nm, by axis, ε is −1.1 + 15i along a, −2.4 + 16i along b and 2.9 + 17i along c. Depending on the polarisation, it reflects 50% along a, 53% along b and 48% along c, a contrast of 5 points.", "The absorption of a small sphere of it in water has no strong, clear peak between 0.5 and 5 eV, but rises to 81 μm² per μm³ by 5 eV. The sphere's plasmon needs ε₁ near −3.5 and a small ε₂.", "From 0.82 eV to 2.24 eV, ε₁ is negative for one polarisation and positive for another, and that is the widest of several such stretches. But to count as hyperbolic it has to be larger in size than ε₂ in both, and no such range is 0.05 eV wide. Within that stretch it comes nearest at 1.12 eV, where ε is −7.7 + 35i along a, 5.4 + 41i along b and 8.5 + 26i along c."]}, "run_times": {"this_property": ["r²SCAN single point with independent-particle optics (16 atoms, 225 k-points, 288 bands, k·p interpolation between the k-points): 78 s on 16 vCPUs (AMD EPYC)."]}}